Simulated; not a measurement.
{"formula": "CaRh2As2", "space_group": "I4/mmm", "property": "magnetic ordering temperature, exchange couplings and magnons", "method": {"name": "r²SCAN linear response, with a classical Monte Carlo", "program": "The DFT code and UppASD 6.0.2"}, "notes": ["The spins are turned slightly, with all the electrons free to relax, and the energy is mapped on E = −Σ J e·e over pairs of unit vectors, so a positive J favours parallel spins.", "The response is on a k-mesh of 486 points, with 112 empty bands and a smearing of 0.1 eV.", "The Curie–Weiss temperature is much rougher than an ordering temperature, and can have the wrong sign where couplings compete.", "A coupling's neighbours are the number of such pairs that an atom of its first site has, on average."], "caution": "Some of these results are doubtful; see the notes after them.", "structure": {"cell": {"a": 4.156, "c": 10.433}, "sites": [["Ca", "2a", 0, 0, 0], ["Rh", "4d", 0, 0.5, 0.25], ["As", "4e", 0, 0, 0.3754]], "relaxed_in": "r²SCAN", "starting_structure": "a calculated one from the Open Quantum Materials Database"}, "values": {"neel_temperature_K": 109, "mean_field_temperature_K": 158, "curie_weiss_temperature_K": 136, "model_keeps_the_order": true, "magnon_bandwidth_meV": 403, "fastest_magnon_speed_km_per_s": 26, "slowest_magnon_speed_km_per_s": 12, "mean_spins_with_what_they_induce_μB": {"Rh": 0.33}, "chief_couplings": [{"pair": "Rh–Rh", "distance_Å": 2.94, "neighbours": 4, "spins": "parallel", "J_meV": 8.4}, {"pair": "Rh–Rh", "distance_Å": 4.16, "neighbours": 4, "spins": "parallel", "J_meV": -1.5}, {"pair": "Rh–Rh", "distance_Å": 5.88, "neighbours": 4, "spins": "parallel", "J_meV": 3.4}, {"pair": "Rh–Rh", "distance_Å": 5.99, "neighbours": 8, "spins": "opposed", "J_meV": -0.21}, {"pair": "Rh–Rh", "distance_Å": 6.57, "neighbours": 8, "spins": "parallel", "J_meV": -0.46}, {"pair": "Rh–Rh", "distance_Å": 6.67, "neighbours": 4, "spins": "opposed", "J_meV": -0.46}, {"pair": "Rh–Rh", "distance_Å": 6.67, "neighbours": 4, "spins": "opposed", "J_meV": 0.36}, {"pair": "Rh–Rh", "distance_Å": 8.82, "neighbours": 4, "spins": "parallel", "J_meV": 0.6}]}, "ground_state": {"method": "r²SCAN", "program": "dft", "energy_above_hull_meV_per_atom": 38, "magnetic_order": "antiferromagnetic", "kind_of_order_is_decided_in_this_method": false}, "notes_on_the_results": {"notes": ["In this calculation it is a metal.", "All of one atom's couplings add up to: Rh +41.0 meV. In such a sum each counts as positive where it favours this order. The model fades them out between 7 and 14 Å, and each sum is of the faded ones, though the chief couplings are given whole. In the model, parallel spins lie 2.9 meV per spin above this order, with the structure held.", "In the model this order is stable against every small turn, so no spiral, canting or other order lies lower.", "Moments this small change their size as they turn, which the model leaves out, so the temperatures may be wrong by a factor of two or more.", "The magnons are from linear spin-wave theory without anisotropy. The higher magnons would be broadened by the electrons' spin flips. The model holds these small moments at a fixed size, so its magnons may be far off.", "The remaining notes are on the crystal's structure and ground state.", "The magnetic order is undecided, since the lowest states are too close to rank with confidence. DFT often gives a metal weak moments that the real one lacks, so this one's may not be real."]}, "run_times": {"this_property": ["r²SCAN single point (10 atoms, 100 k-points, spin-polarised, light settings): 11 s on 4 vCPUs (Intel Xeon).", "r²SCAN single point with exchange couplings (10 atoms, 486 k-points, spin-polarised): 10 min on 16 vCPUs (AMD EPYC).", "UppASD, classical Heisenberg Monte Carlo temperature scan with the model's ground state and spin waves (4 spins and 528 couplings per cell, supercells of some thousands of spins): 61 s on 16 vCPUs (AMD EPYC).", "Together these used 3.0 vCPU-hours."]}}